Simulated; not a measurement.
{"step": "Ti(N(CH3)2)2Cl2* → Ti(CH3NCH2)(N(CH3)2)Cl2* + H*", "covered_by": "I*, 7 in the cell, or 5.1 a nm²", "face": "C54-TiSi₂(111)", "about": "Part of a network of reactions for the thermal atomic layer deposition of TiSi2 on itself. The slab was cut from the crystal at rev-vdW-DF2's lattice (a = 4.805, b = 8.267, c = 8.541 Å), and is 6.9 Å thick, with its lowest 42% of atoms held and Si outermost. In rev-vdW-DF2 it had the lowest surface energy of 26 endings of 9 low-index faces that aren't polar, each in its smallest cell, at chemical potentials midway between those of the film's equilibria with its two neighbouring solids. In rev-vdW-DF2's tests of this slab with Cl, CO and an adatom, a finer k-mesh than the energies' moved an energy of adsorption by up to 0.01 eV (1.1%), a wider cell (where the site was the same) by 0.006 eV (0.5%), and more held layers by 0.04 eV (3.5%), where the percentages are of those energies' mean size. The film is taken to be this form of the crystal, though it may grow in another, or be amorphous.", "method": "Plane-wave PAW DFT in our DFT code. rev-vdW-DF2 made the structures and vibrations, from starts that learned potentials proposed, and r²SCAN+rVV10, optB88-vdW and RPBE are single points on those structures. optB88-vdW is close kin to rev-vdW-DF2, so their agreement shows little. RPBE has no dispersion, so it binds large fragments too weakly, to the slab and to each other. A star marks what is adsorbed. Energies are electronic, with no zero-point energy unless they say so. PET-MAD ran with D3 dispersion. The slab is Ti24Si48, with its lowest 30 atoms held, in a cell of 1.36 nm² by 27.5 Å, with a dipole correction. Its k-mesh is 2×2 shifted for structures and 3×3 for energies, which are extrapolated from a Gaussian smearing of 0.2 eV. Each energy had a search for lower electronic states. rev-vdW-DF2's also tested for a magnet, and the other methods have spin only where it found one. In a bond or a structure the slab's atoms are marked (s) and the layer's (l), and z is from the slab's highest atom under the layer alone. Atoms count as bonded within 1.22 times the sum of their covalent radii plus 0.1 Å, and hollows of different stacking aren't told apart. Wavenumbers are with the slab held still, so by the reduced mass the stretch of a bond to one of its atoms is too low, by up to about half where that atom is much the lighter. The layer is held still too, so the stretch of a heavy atom's bond to one of its light atoms can be several times too low. The layer's copies are spectators, and whatever the equation names is added to them. Every structure has that same count, which stay whole on the slab but are arranged anew, and its energy is taken against the layer alone, as its own search arranged it, which needn't be the lowest way. What is added can squeeze the spectators into the rest of a small cell, which can cost more than on a wide face at this coverage. Only a metal atom that is added, bare or in a complex, may bond to spectators, and not if one of its ligands is their like. Any other bond to one counts as another species, and so as another step. Whether such a layer would form, or last at a process's temperature, isn't tested here. Each reactant and product is at its lowest found, in a cell of its own with the whole layer. But Ti(N(CH3)2)2Cl2* was sought by landing the free molecule, so a lower form may lie behind a barrier. A path may pass through such a form, and the values still count from the given one.", "the_layer_alone_in_rev-vdW-DF2": {"copies_by_their_bonds": {"I to 1 Si and 1 Ti": 6, "I to 1 Si": 1}}, "search": "The learned potential PET-MAD began 18 scans and 40 guesses with the bonds half made, tried tops in 64 further arrangements of the spectators, and refined the lowest. DFT tried 3 of its lowest paths, and a lower one may exist. Moves between sites, of the spectators too, are taken to be faster than the step.", "known_errors": ["Against 15 barriers of small molecules on Ru, Rh, Ir and NiAl, derived from measurements (three are those of functionals that match molecular beams, one of them RPBE), the mean absolute error was 0.41 eV (46% of the mean size) in rev-vdW-DF2, 0.50 (55%) in r²SCAN+rVV10, 0.35 (39%) in optB88-vdW and 0.16 (18%) in RPBE. On average rev-vdW-DF2 put the 7 from the gas 0.56 eV (77%) too low, the 5 splittings on the surface 0.29 eV (31%) too low and the 3 recombinations 0.28 eV (22%) too high. In rev-vdW-DF2, 29 differences between them of over 0.2 eV (0.87 on average) were 58% off, and 86% had the right sign. So rev-vdW-DF2 missed our pass mark (0.2 eV and 25%, with differences under 50% off and 85% right in sign). RPBE met it. Trends between faces are barely tested. No measured case had a halogen, a precursor or a large ligand, or was on Mo or a silicide.", "In all 26 whole reactions that were checked against tabulated enthalpies (of metal halides, carbonyls and RuO₄), all four methods put the way from the gaseous precursor to the film too far uphill, by a mean 1.6 to 1.9 eV a molecule (47% to 57% of the mean size). Their spread doesn't show this error, and how it's shared among the steps is unknown.", "That check is of clean faces. Among spectators only two values were checked, water's binding among O on Ru and CO's barrier to burning among O on Rh (with 0.44 of a layer, against the measured 0.5), and the mean absolute error was 0.18 eV (20% of the mean size) in rev-vdW-DF2, 0.33 (37%) in r²SCAN+rVV10, 0.18 (21%) in optB88-vdW and 0.27 (30%) in RPBE. These are too few for a pass.", "A lower arrangement may exist. A fragment that is no step's reactant has seldom had such a start.", "Of 161 random states and tops on covered faces, a search twice as long from another seed found one lower by over 0.1 eV for 29 (18%), by 1.12 eV at most, and only a higher one for 25. It found one for 1 of the 2 that had none.", "In 14 random cases with no spin in the narrower cells, VASP's r²SCAN+rVV10 gave the saddles' heights over their two ends within 0.008 eV of this program's on average (1.0% of their mean size), and 0.04 eV at worst."], "outcome": "The top is a saddle that was converged on DFT's forces, with a negative curvature along its mode. DFT relaxations from its two sides gave the structures before and after it. Those could stop at 0.05 eV/Å, so either may be a shelf and no true minimum.", "top_above_the_reactants_eV": {"covered": {"rev-vdW-DF2": 1.24, "r²SCAN+rVV10": 1.33, "optB88-vdW": 1.23, "RPBE": 1.17, "range": "0.16 eV, 13% of their mean size (0.10 eV without RPBE)"}, "clean": {"rev-vdW-DF2": 1.23, "r²SCAN+rVV10": 1.31, "optB88-vdW": 1.37, "RPBE": 1.34}}, "top_above_the_free_molecule_eV": {"covered": {"rev-vdW-DF2": 0.62, "r²SCAN+rVV10": 0.65, "optB88-vdW": 0.38, "RPBE": 1.95, "range": "1.57 eV, 174% of their mean size (0.27 eV without RPBE)", "signs": "agree"}, "clean": {"rev-vdW-DF2": -0.5, "r²SCAN+rVV10": -0.54, "optB88-vdW": -0.46, "RPBE": 1.51}}, "rise_of_the_top_from_the_clean_face_eV": {"rev-vdW-DF2": 1.12, "r²SCAN+rVV10": 1.19, "optB88-vdW": 0.84, "RPBE": 0.44, "range": "0.75 eV, 84% of their mean size (0.35 eV without RPBE)", "signs": "agree"}, "rates": {"about": "By transition-state theory, at kT/h over the highest in free energy of the top and the two sides, with no tunnelling, diffusion or count of equivalent paths. Where two fragments meet, a constant is per site, and is to be multiplied by both coverages. The adsorbate's atoms vibrate harmonically on a rigid slab, with imaginary modes and those under 50 cm⁻¹ raised to that, which understates the entropy of what is loosely bound. They leave out the layer's own vibrations and the entropy of its arrangements. The products apart have no energy here, so no rise to them is counted.", "°C": [200, 300, 400], "forward": {"rev-vdW-DF2_zero_point_change_to_the_top_eV": -0.13, "rev-vdW-DF2_prefactor_over_the_top_at_300_°C_per_s": "6.7e+11", "log10_rate_constant_per_s": {"rev-vdW-DF2": [-0.1, 2.0, 3.5], "r²SCAN+rVV10": [-1.0, 1.3, 2.9], "optB88-vdW": [0.1, 2.1, 3.6], "RPBE": [0.7, 2.7, 4.1], "range": [1.7, 1.4, 1.2], "range_without_RPBE": [1.1, 0.8, 0.7]}}, "from_the_gas": {"about": "Of an ideal gas that is trapped at every collision, and then either leaves or takes this step, on 15 sites a nm². It assumes a free way to where the path begins, which may be a ready hole in the layer, so the real chance may be orders of magnitude lower.", "collisions_per_site_and_s_at_10_Pa": [5600.0, 5100.0, 4700.0], "log10_chance_per_collision_if_the_way_in_is_free": {"rev-vdW-DF2": [-11.8, -10.7, -9.9], "r²SCAN+rVV10": [-12.2, -11.0, -10.1], "optB88-vdW": [-9.3, -8.6, -8.1], "RPBE": [-26.0, -22.4, -19.8], "range": [16.7, 13.8, 11.7], "range_without_RPBE": [2.9, 2.4, 2.0]}}}, "in_rev-vdW-DF2": {"apart": {"Ti(N(CH3)2)2Cl2*": "no bond to the slab"}, "along_the_path": {"before": {"eV_against_the_top_on_the_structures_mesh": -1.2, "parting_C2–H4_Å": 1.11, "bonded": "it lies clear of the slab"}, "top": {"eV_against_the_top_on_the_structures_mesh": 0.0, "parting_C2–H4_Å": 1.91, "bonded": "H to 1 Si"}, "after": {"eV_against_the_top_on_the_structures_mesh": -0.01, "parting_C2–H4_Å": 2.28, "bonded": "H to 1 Si"}}, "at_the_top": {"bonds_to_the_slab_Å": {"H4–Si(s)": [1.6]}, "own_bonds_Å": {"Ti1–N6": 2.03, "C2–N6": 1.31, "N6–C7": 1.47, "Ti1–N15": 1.86, "C11–N15": 1.46, "N15–C16": 1.46, "Ti1–Cl20": 2.22, "Ti1–Cl21": 2.21}, "bader_charge_e": -0.09, "bader_charges_e": {"Ti1": 1.91, "C2": 0.56, "N6": -1.21, "C7": 0.29, "C11": 0.3, "N15": -1.09, "C16": 0.32, "Cl20": -0.57, "Cl21": -0.55}, "work_function_eV": {"the_layer_alone": 4.95, "with_it": 4.57}, "wavenumbers_cm-1": "71i 25 27 44 55 72 82 90 100 115 119 124 130 141 160 189 201 210 275 315 325 368 424 470 545 563 597 627 794 813 922 925 1028 1041 1073 1093 1102 1115 1212 1236 1321 1378 1397 1402 1407 1423 1426 1430 1430 1447 1448 1555 2883 2902 2928 2942 2952 2998 3003 3003 3012 3036 3126", "to_the_nearest_spectators_Å": ["H3–I(l) 2.83", "H5–I(l) 3.14", "H10–I(l) 3.27"], "structure_Å": "Ti1 0.00 0.00 5.08; C2 2.26 1.10 3.38; H3 2.59 0.07 3.23; H4 2.13 1.13 1.48; H5 2.97 1.92 3.21; N6 1.16 1.32 4.06; C7 0.82 2.72 4.39; H8 0.45 2.78 5.42; H9 1.70 3.36 4.29; H10 0.03 3.08 3.71; C11 -0.82 -2.04 3.26; H12 -0.28 -2.41 2.37; H13 -1.51 -2.83 3.60; H14 -1.42 -1.17 2.95; N15 0.13 -1.69 4.31; C16 0.93 -2.82 4.76; H17 1.66 -2.50 5.52; H18 1.47 -3.26 3.91; H19 0.28 -3.59 5.20; Cl20 -2.10 0.71 5.23; Cl21 0.97 -0.03 7.06; Si(s) 2.48 0.94 -0.06; I(l) 2.76 -2.10 1.42; I(l) 5.52 1.53 1.42; I(l) 1.01 5.38 1.59"}}, "notes": ["Ti(N(CH3)2)2Cl2* is bound differently on the clean face (Ti to 2 Si and 1 Ti; N to 1 Si (×2)), so the two faces' values are of unlike states.", "The two faces' tops are bound in unlike ways, so their difference includes a change of path.", "In RPBE the reactant lies above the free molecule at this structure, so barriers and rates from that state mean little there."], "run_times": ["a search for a fragment's layers with the learned potential PET-MAD (90 atoms): 1,979 s on 16 vCPUs (AMD EPYC).", "anneals by molecular dynamics, and relaxations with a learned potential, and not DFT (79 atoms): 85 s on one shared H100.", "relaxations with a learned potential, and not DFT (79 atoms): 1 s on one shared H100.", "rev-vdW-DF2 relaxation of a slab in our DFT code, 5 runs (79 atoms): 54 to 144 s each on 16 vCPUs (AMD EPYC).", "rev-vdW-DF2 single point on a slab in our DFT code, with a search for lower electronic states, 4 runs (79 to 100 atoms): 38 to 433 s each on 16 vCPUs (AMD EPYC).", "a search for a fragment's poses with the learned potential PET-MAD (93 atoms): 564 s on 16 vCPUs (AMD EPYC).", "a search for a step's saddles with the learned potential PET-MAD, 2 runs (93 to 100 atoms): 1,083 to 1,473 s each on 16 vCPUs (AMD EPYC).", "a search for a fragment's poses among spectators with the learned potential PET-MAD (100 atoms): 552 s on 16 vCPUs (AMD EPYC).", "rev-vdW-DF2 search for a saddle and its ends in our DFT code, with the learned potential PET-MAD choosing the steps (100 atoms): 1,432 s on 16 vCPUs (Intel Xeon).", "r²SCAN+rVV10 single point on a slab in our DFT code, with a search for lower electronic states, 2 runs (79 to 100 atoms): 157 to 162 s each on 16 vCPUs (AMD EPYC).", "optB88-vdW single point on a slab in our DFT code, with a search for lower electronic states, 2 runs (79 to 100 atoms): 47 to 73 s each on 16 vCPUs (AMD EPYC).", "RPBE single point on a slab in our DFT code, with a search for lower electronic states, 2 runs (79 to 100 atoms): 82 to 99 s each on 16 vCPUs (Intel Xeon).", "rev-vdW-DF2 force constants of an adsorbate by finite differences in our DFT code, 4 runs (100 atoms): 710 to 1,652 s each on 16 vCPUs (AMD EPYC, Intel Xeon)."]}